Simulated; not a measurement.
{"formula": "CsCeTeSe", "space_group": "P-3m1", "property": "orbital make-up of the electronic states", "method": {"name": "r²SCAN+rVV10, with Löwdin's projections of the states", "program": "our DFT code", "known_error": "In our tests on 61 crystals, our DFT code and VASP agreed within 0.05 eV on a centre and 1 point on a share nine times in ten, but another choice of orbitals often changes a share by 10 to 60% of itself, and typically moves a centre by 0.1 eV, or by 0.3 for an early metal's d and 0.7 for a metal's p."}, "notes": ["Our DFT code projects the states on free atoms' orbitals, made orthogonal by Löwdin's method, and our own script averages over energy, so counts and shares are approximate.", "A shell's centre is the mean energy of the middle 80% of its filled states, over all its element's atoms, and its marks are the means around their 10% and 90% points. Its count includes its share of the bonds, so a formally empty shell has one too.", "Energies are from the valence-band top, and states are counted down to −12 eV, or −17 for Cs 5p, Ce 5d, Te 5s, Te 5p and Se 4p. A shell may have gaps between its marks, so its centre is a mean and needn't be a level. Weight in a distant band can pull a mark far out, and the centre too.", "The shares of the highest filled and the lowest empty state are means over any states that are degenerate with them. Those within 0.3 eV can differ, since a flatter band nearby can outweigh that state.", "The rest of the states lies in shells that aren't named, such as most elements' outer s, or in no orbital, as between the atoms. Most metals' empty p shells aren't projected on, so their neighbours' counts and shares take in part of that weight.", "The empty d shell of Cs isn't projected on, so the other atoms' shares take in part of that weight.", "The d shell of Ce is wide enough to take in part of the neighbours' states, so its weight in the filled states can be too high.", "The remaining notes are on the crystal's structure and ground state.", "r²SCAN leaves the 4f electron of trivalent Ce at the Fermi level, which can make an insulator a metal. A partly filled 4f shell has several states in r²SCAN, and a calculation can end in one that is up to 0.1 eV per atom above the lowest.", "r²SCAN+rVV10 can choose the wrong magnetic order, or give one to a crystal that really has none."], "caution": "The crystal's structure or ground state is in some doubt; see the notes after the results.", "structure": {"cell": {"a": 4.532, "c": 17.195}, "sites": [["Cs", "2d", "1/3", "2/3", 0.2362], ["Ce", "1a", 0, 0, 0], ["Ce", "1b", 0, 0, 0.5], ["Te", "2d", "1/3", "2/3", 0.6058], ["Se", "2d", "1/3", "2/3", 0.9108]], "relaxed_in": "r²SCAN+rVV10", "starting_structure": "a calculated one from the Open Quantum Materials Database"}, "values": {"filled_shells": {"Cs 5p": {"electrons_per_atom": 6.0, "centre_eV": -9.35, "lower_mark_eV": -9.7, "upper_mark_eV": -9.2}, "Ce 5d": {"electrons_per_atom": 1.7, "centre_eV": null, "lower_mark_eV": null, "upper_mark_eV": -2.0}, "Ce 4f": {"electrons_per_atom": 1.2, "centre_eV": -0.28, "lower_mark_eV": -1.8, "upper_mark_eV": 0.0}, "Te 5s": {"electrons_per_atom": 1.7, "centre_eV": -10.66, "lower_mark_eV": -10.9, "upper_mark_eV": -9.7}, "Te 5p": {"electrons_per_atom": 4.8, "centre_eV": -2.14, "lower_mark_eV": -3.0, "upper_mark_eV": -1.4}, "Se 4p": {"electrons_per_atom": 4.8, "centre_eV": -2.57, "lower_mark_eV": -3.4, "upper_mark_eV": -1.8}}, "shares_within_0.3_eV_of_the_valence_band_top_percent": {"Ce 4f": 99}, "shares_within_0.3_eV_of_the_conduction_band_bottom_percent": {"Ce 4f": 88, "Ce 5d": 7, "Se 4p": 1, "Te 5p": 1, "the rest": 3}, "shares_of_the_highest_filled_state_percent": {"Ce 4f": 100}, "shares_of_the_lowest_empty_state_percent": {"Ce 4f": 94, "Ce 5d": 4, "the rest": 1}}, "ground_state": {"method": "r²SCAN+rVV10", "program": "our DFT code", "energy_above_hull_meV_per_atom": 11, "magnetic_order": "antiferromagnetic", "kind_of_order_is_decided_in_this_method": false}, "notes_on_the_results": {"notes": ["Part of Ce 5d lies far down, among the s bands, which pull its lower mark down to −10.1 eV, and can pull its centre too, which comes out at −3.20 eV, so neither is given as a value.", "The highest energy at which Cs 5p holds most of the states is −9.00 eV, and the next band begins 5.20 eV above that.", "These states are calculated without spin–orbit coupling, which would split Ce 4f, Cs 5p, Se 4p and Te 5p, and could mix or swap the make-up of the band edges.", "The remaining notes are on the crystal's structure and ground state.", "The magnetic order is undecided, since the lowest states are too close to rank with confidence.", "Beside the open 4f shell of trivalent Ce, the gap in r²SCAN+rVV10 usually opens at the 4f levels, and one of this size was typically a third of HSE06's in our tests."]}, "run_times": {"this_property": ["Our DFT code, r²SCAN+rVV10 single point with density of states (16 atoms, 96 k-points, 784-point k-mesh for the density of states, spin-polarised): 13 min on 16 vCPUs (Intel Xeon)."]}}